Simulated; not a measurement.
{"series": "Ions by the loss of CO from FeBrₙ(CO), in the gas", "what_changes": "the number of Br ligands, n", "about": "These values are gathered from the members' own records, and the series may have further members that aren't given here. A pair of members is compared in the methods that have both. The methods disagree on it if two put it in opposite orders, each by more than any stated margin, and it's otherwise too close to tell if one is within that margin. Signs are counted likewise. A percentage is null where the mean size is within the margin. Agreement between methods doesn't show that they're right.", "quantities": [{"quantity": "the threshold at 0 K of dissociative ionisation, in eV", "methods_and_checks": ["A threshold is the least energy that an electron has to bring for the parts at rest, with no barrier or resonance calculated, and a negative one means that the step gives out energy. Single points in PySCF, in a triple-zeta basis with diffuse functions (quadruple zeta for CCSD(T)), on ωB97X-D3(BJ) structures, with a shared spin–orbit shift and, unless the value is vertical, zero-point energy. A member may never have been made. Each ion has the lowest form that any start reached. Other isomers weren't searched for, and may lie lower. The check that follows covers only the members that are marked as within it. On 16 measured thresholds of dissociative ionisation (of halomethanes, three hydrides and three carbonyls), ωB97M-V is off by a mean of 0.25 eV (2.1%), which passes the limit of 3% that was set beforehand, as do its trends."], "members": [{"member": "e⁻ + Fe(CO) → Fe⁺ + CO + 2 e⁻", "note": "The methods disagree on the spin of Fe(CO): in CCSD(T) the triplet, at the anion's structure, is 0.06 eV below the relaxed quintet that is given, in electronic energy. The methods disagree on the spin of Fe(CO): the triplet is lower in ωB97M-V, by up to 0.18 eV. The relaxed Fe(CO) is taken as the quintet in every method. The methods disagree on the spin of Fe⁺: the quartet is lower in ωB97M-V, by up to 0.13 eV. The relaxed Fe⁺ is taken as the sextet in every method. Its own record has more doubts.", "ωB97M-V": 7.97, "PBE0-D3(BJ)": 8.22, "r²SCAN-D4": 8.9, "B2GP-PLYP-D3(BJ)": 8.11, "CCSD(T)": 7.96}, {"member": "e⁻ + FeBr(CO) → FeBr⁺ + CO + 2 e⁻", "ωB97M-V": 9.31, "PBE0-D3(BJ)": 9.57, "r²SCAN-D4": 9.99, "B2GP-PLYP-D3(BJ)": 9.74, "CCSD(T)": 9.51}, {"member": "e⁻ + FeBr2(CO) → FeBr2⁺ + CO + 2 e⁻", "ωB97M-V": 10.52, "PBE0-D3(BJ)": 10.27, "r²SCAN-D4": 10.0, "B2GP-PLYP-D3(BJ)": 10.37, "CCSD(T)": 10.28}], "agreement": {"margin": 0.05, "all methods": {"on_each_member's_sign": {"agree": 3, "disagree": 0}, "on_each_pair's_order": {"agree": 2, "disagree": 0, "too_close_to_tell": 1}}, "PBE0-D3(BJ) against ωB97M-V": {"on_each_member's_sign": {"agree": 3, "disagree": 0}, "on_each_pair's_order": {"agree": 3, "disagree": 0}, "mean_difference": 0.0867, "mean_absolute_difference_as_percent_of_the_mean_size": 2.7, "mean_absolute_difference_in_changes_between_members_as_percent_of_their_mean_size": 20.0}, "r²SCAN-D4 against ωB97M-V": {"on_each_member's_sign": {"agree": 3, "disagree": 0}, "on_each_pair's_order": {"agree": 2, "disagree": 0, "too_close_to_tell": 1}, "mean_difference": 0.363, "mean_absolute_difference_as_percent_of_the_mean_size": 7.7, "mean_absolute_difference_in_changes_between_members_as_percent_of_their_mean_size": 56.9}, "B2GP-PLYP-D3(BJ) against ωB97M-V": {"on_each_member's_sign": {"agree": 3, "disagree": 0}, "on_each_pair's_order": {"agree": 3, "disagree": 0}, "mean_difference": 0.14, "mean_absolute_difference_as_percent_of_the_mean_size": 2.6, "mean_absolute_difference_in_changes_between_members_as_percent_of_their_mean_size": 22.7}, "CCSD(T) against ωB97M-V": {"on_each_member's_sign": {"agree": 3, "disagree": 0}, "on_each_pair's_order": {"agree": 3, "disagree": 0}, "mean_difference": -0.0167, "mean_absolute_difference_as_percent_of_the_mean_size": 1.6, "mean_absolute_difference_in_changes_between_members_as_percent_of_their_mean_size": 17.3}}}, {"quantity": "the threshold at 0 K of dissociative attachment, with the electron on what remains, in eV", "methods_and_checks": ["A threshold is the least energy that an electron has to bring for the parts at rest, with no barrier or resonance calculated, and a negative one means that the step gives out energy. Single points in PySCF, in a triple-zeta basis with diffuse functions (quadruple zeta for CCSD(T)), on ωB97X-D3(BJ) structures, with a shared spin–orbit shift and, unless the value is vertical, zero-point energy. A member may never have been made. Each ion has the lowest form that any start reached. Other isomers weren't searched for, and may lie lower. Thresholds of attachment aren't checked against measurements."], "members": [{"member": "e⁻ + Fe(CO) → Fe⁻ + CO", "note": "The methods disagree on the spin of Fe(CO): in CCSD(T) the triplet, at the anion's structure, is 0.06 eV below the relaxed quintet that is given, in electronic energy. The methods disagree on the spin of Fe(CO): the triplet is lower in ωB97M-V, by up to 0.18 eV. The relaxed Fe(CO) is taken as the quintet in every method. ωB97M-V is 0.36 eV from CCSD(T) for this value, so the main value is unsure.", "ωB97M-V": -0.21, "PBE0-D3(BJ)": 0.32, "r²SCAN-D4": 0.7, "B2GP-PLYP-D3(BJ)": 0.25, "CCSD(T)": 0.15}, {"member": "e⁻ + FeBr(CO) → FeBr⁻ + CO", "ωB97M-V": -0.22, "PBE0-D3(BJ)": 0.15, "r²SCAN-D4": 0.43, "B2GP-PLYP-D3(BJ)": 0.32, "CCSD(T)": -0.09}, {"member": "e⁻ + FeBr2(CO) → FeBr2⁻ + CO", "note": "In the reference determinant of B2GP-PLYP-D3(BJ), FeBr2⁻ is a mixture of spins (⟨S²⟩ is 4.11, against 3.75 for a pure quartet), which makes B2GP-PLYP-D3(BJ) less sure.", "ωB97M-V": -1.78, "PBE0-D3(BJ)": -1.43, "r²SCAN-D4": -1.38, "B2GP-PLYP-D3(BJ)": -1.59, "CCSD(T)": -1.55}], "agreement": {"margin": 0.05, "all methods": {"on_each_member's_sign": {"agree": 1, "disagree": 2}, "on_each_pair's_order": {"agree": 2, "disagree": 1}}, "PBE0-D3(BJ) against ωB97M-V": {"on_each_member's_sign": {"agree": 1, "disagree": 2}, "on_each_pair's_order": {"agree": 2, "disagree": 0, "too_close_to_tell": 1}, "mean_difference": 0.417, "mean_absolute_difference_as_percent_of_the_mean_size": 56.6, "mean_absolute_difference_in_changes_between_members_as_percent_of_their_mean_size": 11.5}, "r²SCAN-D4 against ωB97M-V": {"on_each_member's_sign": {"agree": 1, "disagree": 2}, "on_each_pair's_order": {"agree": 2, "disagree": 0, "too_close_to_tell": 1}, "mean_difference": 0.653, "mean_absolute_difference_as_percent_of_the_mean_size": 88.7, "mean_absolute_difference_in_changes_between_members_as_percent_of_their_mean_size": 32.5}, "B2GP-PLYP-D3(BJ) against ωB97M-V": {"on_each_member's_sign": {"agree": 1, "disagree": 2}, "on_each_pair's_order": {"agree": 2, "disagree": 0, "too_close_to_tell": 1}, "mean_difference": 0.397, "mean_absolute_difference_as_percent_of_the_mean_size": 53.8, "mean_absolute_difference_in_changes_between_members_as_percent_of_their_mean_size": 22.3}, "CCSD(T) against ωB97M-V": {"on_each_member's_sign": {"agree": 2, "disagree": 1}, "on_each_pair's_order": {"agree": 2, "disagree": 0, "too_close_to_tell": 1}, "mean_difference": 0.24, "mean_absolute_difference_as_percent_of_the_mean_size": 32.6, "mean_absolute_difference_in_changes_between_members_as_percent_of_their_mean_size": 14.6}}}]}